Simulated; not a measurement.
{"formula": "MoNiPt6", "space_group": "P4/mmm", "property": "relaxed structure and formation energy", "method": {"name": "r²SCAN", "program": "our DFT code", "known_error": "On magnetic metals in our tests, it missed measured formation enthalpies by 0.08 eV per atom and volumes by 2% on average. Its competing phases and elements may have used any of our builds. Put on one zero, their energies agreed within 0.13 meV per atom in nine of ten, but about one magnetic run in fifty ended in another state."}, "notes": ["A learned potential took the relaxation's first steps, and DFT finished it. No distortion of lower symmetry was looked for, except any that an order of spins or orbitals brings, so the crystal may be unstable against one.", "The values with spin–orbit coupling rest on a further run, with no atom moved and the spins started along c. All the others leave it out. In our tests on six compounds, our DFT code and VASP differed by 0.01 eV per atom on average in the coupling's effect on the formation energy.", "The hull is built from a list of measured and predicted phases of these elements, in the same method. Most of those were relaxed by a learned potential and then loosely by DFT, which in a few left the potential's cell as it was.", "In our tests the cohesive energies of 22 transition metals missed by 0.4 eV per atom on average, and a compound carries its elements' errors in proportion.", "The states at the Fermi level are averaged over about 0.1 eV.", "A label such as Pt1 counts that element's sites, in the structure's order.", "The formation energy is relative to bcc Mo, ferromagnetic fcc Ni and fcc Pt.", "Our list of phases has no other structure of this formula, so none was compared.", "r²SCAN can give a metal moments that are too large, or that the real one lacks, and can choose the wrong order."], "structure": {"cell": {"a": 3.902, "c": 7.769}, "sites": [["Mo", "1a", 0, 0, 0], ["Ni", "1b", 0, 0, 0.5], ["Pt", "1c", 0.5, 0.5, 0], ["Pt", "1d", 0.5, 0.5, 0.5], ["Pt", "4i", 0, 0.5, 0.249]], "relaxed_in": "r²SCAN", "before_relaxation": {"source": "a calculated one from the Alexandria database", "space_group": "P4/mmm", "cell": {"a": 3.938, "c": 7.802}, "sites": [["Mo", "1a", 0, 0, 0], ["Ni", "1b", 0, 0, 0.5], ["Pt", "1c", 0.5, 0.5, 0], ["Pt", "1d", 0.5, 0.5, 0.5], ["Pt", "4i", 0, 0.5, 0.2497]]}}, "values": {"formation_energy_eV_per_atom": -0.208, "energy_above_hull_meV_per_atom": 13, "cohesive_energy_eV_per_atom": 5.75, "band_gap_eV": 0.0, "states_at_fermi_level_per_eV_per_atom": 0.9, "unenhanced_sommerfeld_coefficient_mJ_per_K2_per_mol_of_atoms": 2.11, "density_g_per_cm3": 18.61, "volume_Å3_per_atom": 14.78, "magnetic_order": "ferrimagnetic", "kind_of_order_is_decided_in_this_method": true, "net_moment_μB_per_formula_unit": 0.41, "formation_energy_with_spin_orbit_eV_per_atom": -0.194, "band_gap_with_spin_orbit_eV": 0.0, "states_at_fermi_level_with_spin_orbit_per_eV_per_atom": 0.89, "dimensions_of_bonding": 3, "is_polar": false, "nearest_neighbours_Å": {"Mo–Pt": 2.75, "Pt–Pt": 2.75, "Ni–Pt": 2.76}, "neighbours": {"Mo": "12 Pt (8 at 2.75 and 4 at 2.76 Å) [cuboctahedron]", "Ni": "12 Pt at 2.76 Å [cuboctahedron]", "Pt1": "8 Pt at 2.75 Å and 4 Mo at 2.76 Å [cuboctahedron]", "Pt2": "8 Pt at 2.76 Å and 4 Ni at 2.76 Å [cuboctahedron]", "Pt3": "2 Mo at 2.75 Å, 8 Pt (2 at 2.75 and 6 at 2.76 Å) and 2 Ni at 2.76 Å [cuboctahedron]"}, "shortest_distances_of_other_pairs_Å": {"Mo–Ni": 3.88, "Mo–Mo": 3.9, "Ni–Ni": 3.9}, "lowest_mixture_of_other_formulas": [{"formula": "MoPt4", "space_group": "I4/m", "share_of_atoms": 0.625, "formation_energy_eV_per_atom": -0.279, "structure_is_by_analogy": true}, {"formula": "NiPt2", "space_group": "I4/mmm", "share_of_atoms": 0.375, "formation_energy_eV_per_atom": -0.125, "structure_is_from": "Alexandria"}], "energy_above_that_mixture_meV_per_atom": 13}, "run_times": {"relaxation_and_ground_state": ["The learned potential PET-OMat, first guess at the structure, which DFT may not use (8 atoms): 9 s on 4 vCPUs (Intel Xeon).", "Our DFT code, r²SCAN single point, 11 runs: from 8 s (8 atoms, 384 k-points, light settings) to 2.1 min (16 atoms, 196 k-points, spin-polarised, light settings) on 4 vCPUs (AMD EPYC), summing to 6.6 min.", "Our DFT code, r²SCAN single point, 4 runs (16 atoms, spin-polarised): from 24 s (192 k-points, light settings) to 38 s (400 k-points) on 16 vCPUs, summing to 2.1 min.", "Our DFT code, r²SCAN relaxation, 3 runs (spin-polarised, 4 steps): from 15 s (8 atoms, 300 k-points) to 33 s (16 atoms, 160 k-points) on 16 vCPUs (AMD EPYC), summing to 69 s.", "Our DFT code, r²SCAN single point (8 atoms, 384 k-points, spin-polarised, light settings): 34 s on 4 vCPUs (AMD EPYC).", "Our DFT code, r²SCAN single point with band energies (16 atoms, 400 k-points, bands at 164 k-points, spin-polarised): 64 s on 16 vCPUs (AMD EPYC).", "Our DFT code, r²SCAN single point with density of states (16 atoms, 72 k-points, 576-point k-mesh for the density of states, spin-polarised): 34 s on 16 vCPUs (AMD EPYC).", "Our DFT code, r²SCAN+SOC single point with density of states (16 atoms, 72 k-points, 576-point k-mesh for the density of states): 2.1 min on 16 vCPUs (AMD EPYC).", "Together these used 2.3 vCPU-hours."]}}